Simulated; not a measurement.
{"formula": "Cu2In2Se3S", "space_group": "C2", "property": "barrier to an ion's migration", "of": {"ion": "Cu", "charge": 1, "mechanism": "interstitial", "path": "the easiest that leads in all three directions"}, "method": {"name": "r²SCAN in a supercell, on paths from nudged elastic bands in the learned potential PET-MAD", "program": "The DFT code, with UPET 0.3.1 and ASE 3.30 for the paths", "known_error": "For insulators' own interstitials we have compared only four barriers with measurements, and plain r²SCAN was 0.2 to 0.4 eV too low for F in three fluorites, and 0.06 for Ag in AgBr."}, "notes": ["The barrier is the least energy, above the lowest form of one isolated interstitial, at which the hops that were found join into one network in three directions. The energy to make the interstitial, its binding to other defects, and zero-point motion are left out.", "The potential's own figures, the hops' lengths and the size corrections come from structures that the learned potential PET-MAD relaxed and DFT didn't. The potential was trained on r²SCAN, and has no notion of charge.", "Each energy has its own size correction, for the strain between the defect and its periodic copies, which the potential finds in a cell of 288 atoms.", "The limiting hop is that of DFT's path, and needn't be the one that sets the potential's own barrier.", "The search follows a limited number of forms and hops, and can miss a lower path.", "Fixed settings of the search for hops, unless a run says otherwise: BFGS relaxes the defect's forms to 0.015 eV/Å or for 150 steps, whichever comes first. Each hop is first relaxed halfway along, in up to 5 of the roomiest ways past the atoms in between. Only hops that may bear on a barrier, and a few more, get a band, by one of those ways. Another way gets one only if its middle lies below that band's top, so a lower way can be missed. A band starts with 5 to 9 images between its ends, and has springs of 1 eV/Å² and the improved tangent. FIRE moves it to 0.3 eV/Å or for 25 steps, and then, with its top image climbing and looser limits for the others, to 0.04 eV/Å or for 80 steps. A band that passes a resting place is split there. A top image that hasn't settled is then moved on its own, by BFGS. A hop is given up if its ends relax to other places, if over 0.12 eV/Å is left on its top image, or if an atom jumps over 2.2 Å between images. In a larger cell BFGS relaxes each form and saddle to 0.01 eV/Å or for 110 steps, with a saddle kept from moving along its unstable mode, or along its band if none is found. It counts as lost there if its fastest atom's distance to one of its 4 nearest neighbours changes by over 0.3 Å. Any band still running 120 minutes into the search is stopped, and so is any relaxation at 180 minutes.", "Fixed settings of the denser bands in PET-MAD: up to 12 hops that still have no saddle, and may decide the easiest path or the barrier that was asked for, get such bands from two starts, and keep the lower. Those have 7 to 35 images between their ends, whatever number the run has set, and springs of 5 eV/Å². FIRE moves them whole for up to 250 steps, and only then do their top images climb, by BFGS. They are given up 220 minutes into the search, and in this potential the search's other two limits on time are 180 minutes longer than usual.", "Fixed settings of DFT's correction of a hop: it takes up to 10 quasi-Newton steps, which start from the potential's force constants and move no atom over 0.2 Å. They end once the next is predicted to change the energy by under 0.02 eV, or 0.06 after the last that is allowed, and that change is added. A saddle whose first forces reach 0.15 eV/Å (rms) is also tested by a step off it, if any step is left.", "The remaining notes are on the crystal's structure and ground state.", "r²SCAN puts Cu's and Ag's filled d levels too high, so such a compound's gap is typically 0.6 to 1.1 eV too narrow, and can close."], "structure": {"cell": {"a": 12.878, "b": 5.727, "c": 5.736, "beta": 116.42}, "sites": [["Cu", "4c", 0.118, 0, 0.8516], ["In", "4c", 0.1237, 0.4808, 0.3776], ["Se", "2a", 0, 0.7674, 0], ["Se", "4c", 0.2502, 0.2362, 0.2175], ["S", "2b", 0, 0.215, 0.5]], "relaxed_in": "r²SCAN", "starting_structure": "a calculated one, made by putting other elements into a structure from the Materials Project or the Crystallography Open Database and relaxing it with the learned potential PET-OMat"}, "values": {"barrier_in_all_three_directions_eV": 0.18, "hops_calculated_in_DFT": [{"between": "form B and form D", "length_Å": 1.25, "saddle_above_the_lowest_form_eV": 0.13}, {"between": "form B and form C", "atoms_move_by_Å": [1.44, 1.13], "saddle_above_the_lowest_form_eV": 0.14}, {"between": "form A and form C", "atoms_move_by_Å": [2.07, 1.53], "saddle_above_the_lowest_form_eV": 0.15}, {"between": "form A and form B", "atoms_move_by_Å": [2.73, 2.41], "saddle_above_the_lowest_form_eV": 0.16}, {"between": "form D and form C", "atoms_move_by_Å": [2.43, 1.13], "saddle_above_the_lowest_form_eV": 0.17}, {"between": "form A and form C", "atoms_move_by_Å": [2.38, 1.13], "saddle_above_the_lowest_form_eV": 0.17}, {"between": "form A and form C", "atoms_move_by_Å": [2.41, 1.53], "saddle_above_the_lowest_form_eV": 0.18}, {"between": "form C and form C", "atoms_move_in_step": false, "atoms_move_by_Å": [1.78, 1.53, 1.53], "saddle_above_the_lowest_form_eV": 0.18}], "energy_above_the_lowest_form_eV": {"form A": 0.0, "form B": 0.01, "form D": 0.1, "form C": 0.14}, "neighbours_of_the_ion_that_moves_farthest": {"at_the_limiting_saddle": "1 S at 2.19 Å and 1 Se at 2.40 Å", "nearest_other_atom_there": "Cu at 2.37 Å", "nearest_S_there_had_they_not_moved": "1.91 Å"}, "size_correction_in_the_barrier_eV": -0.01, "by_the_learned_potential_alone": {"barrier_in_all_three_directions_eV": 0.26, "energies_along_the_limiting_hop_without_size_correction_eV": [0.0, 0.08, 0.14, 0.18, 0.22, 0.17, 0.12], "limiting_hop_bows_by_Å": 0.4}}, "ground_state": {"method": "r²SCAN", "program": "dft", "energy_above_hull_meV_per_atom": 2, "magnetic_order": "none"}, "notes_on_the_results": {"notes": ["The supercell has 48 atoms and repeats every 10.7 Å, with the crystal's lattice held. The interstitial is made by adding Cu⁺, against a uniform background charge, so no polaron goes with it. The crystal's gap is too narrow to tell whether the interstitial keeps that charge, or passes some of it to the bands.", "As the potential relaxes it, without DFT, the interstitial can rest in several forms. Form A is at (0.37, 0.50, 0.61), with 1 S at 2.46 Å, 3 Se at 2.56 Å and 3 Cu at 2.61 to 2.91 Å. Form B, which is 0.09 eV higher, is at (0.68, 0.12, 0.04), with 3 Se at 2.38 to 2.45 Å, 1 In at 2.69 Å and 2 Cu at 2.48 Å. Form C, which is 0.13 eV higher, is a pair of Cu atoms 2.38 Å apart, in place of one on a site of Cu. Form D, which is 0.13 eV higher, is at (0.11, 0.49, 0.86), with 1 S at 2.45 Å, 3 Se at 2.50 to 2.58 Å and 2 Cu at 2.66 to 2.75 Å.", "For the lowest interstitial, 2 of the other forms and 3 of the other saddles, DFT's energy is that of a structure which the potential relaxed and DFT didn't, since DFT's forces on it were already small.", "On the potential's interstitial and saddle, r²SCAN found forces of 0.04 eV/Å (rms). Relaxing the saddle in r²SCAN moved atoms by up to 0.17 Å. That took 1 step for the saddle.", "Of 40 candidate hops, the potential has a finished band for 32. The search dropped 6 of the 40 beforehand, for lying over about 5 eV halfway or for sliding to another resting place. With no correction for the cell's size, it has the limiting hop's top at 0.22 eV. The lowest hops that this calculation left to the potential are one from form A to form A, in which 2 atoms move together, by 3.01 and 2.73 Å, with its top at 0.23 eV; one from form D to form C, in which 2 atoms move together, by 3.42 and 1.53 Å, at 0.26 eV; one from form D to form D, in which 2 atoms move together, by 2.92 and 2.81 Å, at 0.26 eV. Those with no finished band include one from form B to form D, in which 2 atoms move, by 2.92 and 2.51 Å, whose roughly relaxed middle lies at 0.36 eV.", "The easiest path, which crosses the crystal along c, takes 0.17 eV, by a calculation that rests partly on structures which only the potential relaxed.", "In the supercell the potential has 0.25 eV for the saddle that limits its own easiest path, and on the same structures, with no atom moved, a second potential, PET-OMat, has 0.29 eV."]}, "run_times": {"this_property": ["The learned potential PET-MAD, relaxations and nudged elastic bands for an interstitial's hops, then single points of the smaller cell in PET-OMat (49 atoms, at least 32 paths, minima and saddles relaxed again with 289 atoms): 23 min on 16 vCPUs (AMD EPYC).", "The learned potential PET-MAD, finite-difference Hessian to precondition DFT's steps, 12 runs (49 atoms): 27 to 36 s each on 4 vCPUs (Intel Xeon), summing to 6.2 min.", "r²SCAN single point, 18 runs (49 atoms, 4 k-points, charged cell): 50 to 83 s each on 4 vCPUs (Intel Xeon), summing to 20 min.", "Together these used 7.9 vCPU-hours."]}}